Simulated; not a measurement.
{"formula": "C14H16N2O6Zn", "space_group": "P2_1/c", "property": "refractive index and optical absorption", "method": {"name": "r²SCAN+rVV10 by independent particles, moved to HSE06's gap, without excitons, local fields, phonons or spin–orbit coupling", "program": "dft", "known_error": "In our tests on 54 crystals with direct gaps over 1.2 eV, it missed the refractive index measured below the gap by 3% on average, while Abbe numbers were about a quarter too high, and absorption near the edge was often only half the measured."}, "notes": ["Local fields would lower the index and the absorption most for light polarised perpendicular to its layers. In our tests on four layered semiconductors, that index less the one within the layers was 0.2 to 0.6 too high, so a large birefringence may be half the real one, and a small one many times too small or of the wrong sign.", "The remaining notes are on the crystal's structure and ground state.", "The gap in r²SCAN+rVV10 is typically 20 to 30% too narrow, by our tests."], "values": {"refractive_index_at_long_wavelengths": 1.71, "electronic_permittivity": 2.91, "refractive_index_at_589_nm": 1.74, "refractive_index_at_589_nm_by_polarisation": {"along b": 1.63, "at 14° from a": 1.74, "at 49° from c": 1.83}, "birefringence_at_long_wavelengths": 0.176, "birefringence_at_589_nm": 0.196, "abbe_number": 33, "onset_of_direct_absorption_at_1_per_μm_eV": 4.91, "onset_above_band_gap_eV": 0.06, "onset_of_direct_absorption_at_10_per_μm_eV": 5.3, "direct_absorption_at_589_nm_per_μm": 0, "efficiency_of_an_ideal_solar_cell_0.5_μm_thick_by_direct_absorption_percent": 0.0}, "structure": {"cell": {"a": 9.093, "b": 8.438, "c": 11.065, "beta": 125}, "sites": [["N", "4e", 0.2578, 0.0678, 0.0546], ["H", "4e", 0.0181, 0.1543, 0.1997], ["H", "4e", 0.0918, -0.0132, 0.2865], ["H", "4e", 0.1475, 0.1762, 0.854], ["H", "4e", 0.1727, 0.0424, 0.6396], ["H", "4e", 0.2796, 0.7056, 0.3432], ["H", "4e", 0.2992, 0.0432, 0.5646], ["H", "4e", 0.389, 0.535, 0.76], ["H", "4e", 0.4395, 0.227, 0.4117], ["Zn", "2a", 0, 0, 0], ["C", "4e", 0.1449, 0.6684, 0.024], ["C", "4e", 0.2599, 0.5299, 0.1229], ["C", "4e", 0.2717, 0.1518, 0.9594], ["C", "4e", 0.4093, 0.6669, 0.3714], ["C", "4e", 0.4077, 0.0331, 0.1866], ["C", "4e", 0.4219, 0.5789, 0.2708], ["C", "4e", 0.4356, 0.2047, -0.0073], ["O", "4e", 0.0932, 0.0612, 0.2186], ["O", "4e", 0.0987, 0.6689, 0.8923], ["O", "4e", 0.1008, 0.7287, 0.5797]], "relaxed_in": "r²SCAN+rVV10", "starting_structure": "a measured one from the Crystallography Open Database"}, "ground_state": {"method": "r²SCAN+rVV10", "program": "dft", "energy_above_hull_meV_per_atom": 144, "magnetic_order": "none"}, "notes_on_the_results": {"notes": ["Every transition is moved up by 1.26 eV, which makes the least direct gap 4.85 eV, as in HSE06. That is also its band gap.", "The transition across r²SCAN+rVV10's least direct gap, at Γ, is weak: its Kane energy 2|p|²/m is 0.04 eV, as a mean over polarisations. The first transition at that point whose mean Kane energy is 1 eV or more lies 1.38 eV higher.", "Some polarisation reaches 1 per μm at 4.89 eV, and at 4.98 eV all of them do, a spread of 0.09 eV. The first polarisation lies along b and the last at 5° from a, 90° apart.", "Up to 12 eV, the mean ε₂, smoothed by 0.1 eV, has peaks of 1.6 at 5.4 eV, 3.2 at 6.4 eV, 3.6 at 6.9 eV and 1.8 at 10.1 eV.", "The onsets share the error of HSE06's gap. In our tests on crystals other than halides to which it gave 4 to 6 eV, HSE06 missed 14 measured band gaps by 0.4 eV on average, nearly always too narrow, and 28 edges of absorption by as much, either way.", "The remaining notes are on the crystal's structure and ground state.", "Its volume ends 5% smaller than in the measured structure from which it began. The calculation leaves out thermal and zero-point expansion."]}, "run_times": {"this_property": ["HSE06 single point with band energies (78 atoms, 8 k-points, bands at 5 k-points): 39 s on 16 vCPUs (AMD EPYC).", "r²SCAN+rVV10 single point with independent-particle optics (78 atoms, 24 k-points, 307 bands, k·p interpolation between the k-points): 66 s on 16 vCPUs (AMD EPYC).", "r²SCAN+rVV10 single point with independent-particle optics (78 atoms, 24 k-points, 1 k-point for the optics, 114 empty bands): 39 s on 16 vCPUs (AMD EPYC).", "Together these used 38 vCPU-minutes."]}}